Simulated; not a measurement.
{"formula": "AlTi2O5", "space_group": "Cmcm", "property": "Raman spectrum", "method": {"name": "harmonic modes at Γ, from force constants by displacements in r²SCAN+U", "program": "The DFT code, with our own scripts for the modes and their symmetries", "known_error": "In our tests on 11 magnets with a gap, ten of them with a U, half of 62 measured Raman lines were met within 1.2%, and nine in ten within 3.8%; none of those crystals had an imaginary mode at Γ."}, "notes": ["Only a few kinds of bond are examined in naming a mode's motion, so it may also stretch others.", "Scattering by magnons is left out.", "Wavevectors q are in the reciprocal axes of the conventional cell.", "The remaining notes are on the crystal's structure and ground state.", "r²SCAN+U can choose the wrong magnetic order, or give one to a crystal that really has none.", "A U can give moments to a compound with one d electron that really has none, as it does the metal SrVO₃, and VO₂, whose ions really pair."], "caution": "Some of these results are doubtful; see the notes after them.", "structure": {"cell": {"a": 3.713, "b": 9.852, "c": 9.542}, "sites": [["Al", "4c", 0, 0.1889, 0.25], ["Ti", "8f", 0, 0.1312, 0.5737], ["O", "4c", 0, 0.7397, 0.25], ["O", "8f", 0, 0.0558, 0.1165], ["O", "8f", 0, 0.3128, 0.085]], "relaxed_in": "r²SCAN+U (U = 1.4 eV on Ti)", "starting_structure": "a calculated one from the Alexandria database"}, "values": {"lines_allowed_by_symmetry": 24, "strongest_line_cm-1": null, "strongest_line_percent_of_area": null, "strongest_line_efficiency_1e-9_per_cm_per_sr": null, "total_efficiency_1e-9_per_cm_per_sr": null, "lines": [{"frequency_cm-1": 143, "symmetry": "B1g", "kinetic_energy_and_motion": "O 47%, Ti 31%, Al 22%"}, {"frequency_cm-1": 153, "symmetry": "B3g", "kinetic_energy_and_motion": "Ti 70%, O 30%"}, {"frequency_cm-1": 165, "symmetry": "Ag", "kinetic_energy_and_motion": "Ti 41%, O 37%, Al 22%"}, {"frequency_cm-1": 192, "symmetry": "B2g", "kinetic_energy_and_motion": "O 93%"}, {"frequency_cm-1": 207, "symmetry": "B1g", "kinetic_energy_and_motion": "O 52%, Ti 48%"}, {"frequency_cm-1": 217, "symmetry": "B2g", "kinetic_energy_and_motion": "Ti 87%"}, {"frequency_cm-1": 218, "symmetry": "Ag", "kinetic_energy_and_motion": "Ti 69%, O 22%"}, {"frequency_cm-1": 251, "symmetry": "B3g", "kinetic_energy_and_motion": "O 84%; stretches Ti–O"}, {"frequency_cm-1": 310, "symmetry": "B3g", "kinetic_energy_and_motion": "Ti 50%, O 45%"}, {"frequency_cm-1": 312, "symmetry": "B1g", "kinetic_energy_and_motion": "Al 60%, O 25%"}, {"frequency_cm-1": 371, "symmetry": "Ag", "kinetic_energy_and_motion": "O 82%, Ti 17%"}, {"frequency_cm-1": 411, "symmetry": "B3g", "kinetic_energy_and_motion": "Al 69%, O 23%"}, {"frequency_cm-1": 434, "symmetry": "B3g", "kinetic_energy_and_motion": "O 91%; stretches Ti–O"}, {"frequency_cm-1": 435, "symmetry": "Ag", "kinetic_energy_and_motion": "O 82%, Al 17%; stretches Al–O"}, {"frequency_cm-1": 481, "symmetry": "B3g", "kinetic_energy_and_motion": "O 44%, Ti 43%"}, {"frequency_cm-1": 482, "symmetry": "Ag", "kinetic_energy_and_motion": "O 75%, Al 19%"}, {"frequency_cm-1": 506, "symmetry": "Ag", "kinetic_energy_and_motion": "Ti 42%, O 39%, Al 19%; stretches Ti–O"}, {"frequency_cm-1": 507, "symmetry": "B1g", "kinetic_energy_and_motion": "O 79%, Al 17%; stretches Al–O"}, {"frequency_cm-1": 508, "symmetry": "B3g", "kinetic_energy_and_motion": "O 90%; stretches Ti–O"}, {"frequency_cm-1": 570, "symmetry": "Ag", "kinetic_energy_and_motion": "O 69%, Ti 20%; stretches Ti–O"}, {"frequency_cm-1": 624, "symmetry": "B2g", "kinetic_energy_and_motion": "O 94%; stretches Ti–O"}, {"frequency_cm-1": 694, "symmetry": "B1g", "kinetic_energy_and_motion": "O 97%; stretches Ti–O"}, {"frequency_cm-1": 721, "symmetry": "B3g", "kinetic_energy_and_motion": "O 93%; stretches Ti–O and Al–O"}, {"frequency_cm-1": 805, "symmetry": "Ag", "kinetic_energy_and_motion": "O 94%; stretches Ti–O and Al–O"}], "optical_modes_by_where_symmetry_allows_them": {"Raman": "8Ag + 5B1g + 3B2g + 8B3g", "infrared": "7B1u + 7B2u + 4B3u", "neither Raman nor infrared": "3Au"}}, "ground_state": {"method": "r²SCAN+U", "program": "dft", "energy_above_hull_meV_per_atom": 37, "magnetic_order": "ferromagnetic", "kind_of_order_is_decided_in_this_method": false}, "notes_on_the_results": {"notes": ["The lines' areas aren't calculated. The DFT code gives a magnet's only in a GGA, and in PBEsol without a U this one has no gap, or almost none.", "An imaginary frequency means that in r²SCAN+U the crystal would distort along that vibration. Moving the atoms along the vibration at 686i cm⁻¹ would lower the space group to Cmc2_1.", "An imaginary mode, B1u at 686i cm⁻¹, isn't Raman-active, and so isn't among the lines.", "Its harmonic spectrum, by frozen waves, has a mode of 805i cm⁻¹ at q = (1/2, 1/2, 0), so the crystal may distort at 0 K, and all of this is for the undistorted structure. With a Hubbard U, so large an imaginary mode probably means that the electrons' calculated state is itself unstable, or nearly so, to an order of charges or orbitals that its cell or symmetry leaves out. It then doesn't show that the real crystal distorts. The numbers here are for that same state, and may be far off.", "The remaining notes are on the crystal's structure and ground state.", "The magnetic order is undecided, since the lowest states are too close to rank with confidence."]}, "run_times": {"this_property": ["r²SCAN+U finite-difference Γ-point phonons with their ground state (16 atoms, 240 k-points, spin-polarised): 5.9 min on 16 vCPUs (AMD EPYC).", "PBEsol single point (16 atoms, 48 k-points, spin-polarised): 7 s on 4 vCPUs (AMD EPYC).", "Together these used 95 vCPU-minutes."]}}